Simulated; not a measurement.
{"series": "Core levels after adsorption of Sn(NMe2)4 on metals with adsorbed O", "what_changes": "the metal, with its usual cover of O", "about": "These values are gathered from the members' own records, and the series may have further members that aren't given here. A pair of members is compared in the methods that have both. The methods disagree on it if two put it in opposite orders, each by more than any stated margin, and it's otherwise too close to tell if one is within that margin. Signs are counted likewise. A percentage is null where the mean size is within the margin. Agreement between methods doesn't show that they're right.", "quantities": [{"quantity": "Sn 3d5/2 binding energy from the Fermi level, in eV", "methods_and_checks": ["Plane-wave PAW DFT in VASP 6.6.1, as the difference of total energies with and without a core hole, corrected on a surface for the hole's periodic images. Each functional takes the same structure, which r²SCAN+rVV10 in our DFT code relaxed, mostly from a learned potential's proposal. Each element's binding energies are tied to one measured line, so the functionals' agreement on their size shows little, and it's their changes between members that test them. The runs have a frozen core, and on our test molecules r²SCAN's 2p shifts of Al, Si, P and S were on average 6 to 7% larger than all-electron PySCF's, by up to 0.6 eV, and some metals' were off by as large a share or more. A small shift whose initial- and final-state parts nearly cancel can be off by a larger one. A member with unlike atoms of an element gives the sort that its note names. Unless the quantity names an element, that atom can be of another element from one member to the next, as the one that binds comes first. Outside metals each face has its own zero, its vacuum level, so a change of binding energy between faces includes that of their potentials, and spectra wouldn't show it as it stands. Members can differ in their site and coverage, and their own records have the known errors."], "members": [{"member": "Mo(110), with half a layer of O in threefold hollows (2×1)", "note": "3d5/2 of Sn in Sn(NMe2)4, bonded to 4 N, and to 2 O of the surface; its sort is unchecked against measurements", "r²SCAN": 486.2, "RPBE": 486.05, "PBEsol": 485.95}, {"member": "Ru(0001), with a quarter layer of O in hcp hollows (2×2)", "note": "3d5/2 of Sn in Sn(NMe2)4, bonded to 4 N, and to 2 Ru of the surface; its sort is unchecked against measurements", "r²SCAN": 485.06, "RPBE": 485.04, "PBEsol": 484.99}, {"member": "Ir(111), with a quarter layer of O in fcc hollows (2×2)", "note": "3d5/2 of Sn in Sn(NMe2)4, bonded to 4 N, and to O and Ir of the surface; its own record has a doubt; its sort is unchecked against measurements", "r²SCAN": 485.33, "RPBE": 485.29, "PBEsol": 485.23}], "agreement": {"margin": 0.1, "all methods": {"on_each_member's_sign": {"agree": 3, "disagree": 0}, "on_each_pair's_order": {"agree": 3, "disagree": 0}}, "RPBE against r²SCAN": {"on_each_member's_sign": {"agree": 3, "disagree": 0}, "on_each_pair's_order": {"agree": 3, "disagree": 0}, "mean_difference": -0.07, "mean_absolute_difference_as_percent_of_the_mean_size": 0.0, "mean_absolute_difference_in_changes_between_members_as_percent_of_their_mean_size": 11.4}, "PBEsol against r²SCAN": {"on_each_member's_sign": {"agree": 3, "disagree": 0}, "on_each_pair's_order": {"agree": 3, "disagree": 0}, "mean_difference": -0.14, "mean_absolute_difference_as_percent_of_the_mean_size": 0.0, "mean_absolute_difference_in_changes_between_members_as_percent_of_their_mean_size": 15.8}}}, {"quantity": "shift from free Sn(NMe2)4's Sn bonded to 4 N, in eV", "methods_and_checks": ["Plane-wave PAW DFT in VASP 6.6.1, as the difference of total energies with and without a core hole, corrected on a surface for the hole's periodic images. Each functional takes the same structure, which r²SCAN+rVV10 in our DFT code relaxed, mostly from a learned potential's proposal. Each element's binding energies are tied to one measured line, so the functionals' agreement on their size shows little, and it's their changes between members that test them. The runs have a frozen core, and on our test molecules r²SCAN's 2p shifts of Al, Si, P and S were on average 6 to 7% larger than all-electron PySCF's, by up to 0.6 eV, and some metals' were off by as large a share or more. A small shift whose initial- and final-state parts nearly cancel can be off by a larger one. A member with unlike atoms of an element gives the sort that its note names. Unless the quantity names an element, that atom can be of another element from one member to the next, as the one that binds comes first. Outside metals each face has its own zero, its vacuum level, so a change of binding energy between faces includes that of their potentials, and spectra wouldn't show it as it stands. Members can differ in their site and coverage, and their own records have the known errors."], "members": [{"member": "Mo(110), with half a layer of O in threefold hollows (2×1)", "note": "3d5/2 of Sn in Sn(NMe2)4, bonded to 4 N, and to 2 O of the surface; counted from free Sn(NMe2)4's Sn bonded to 4 N; its sort is unchecked against measurements", "r²SCAN": -0.19, "RPBE": -0.37, "PBEsol": -0.23}, {"member": "Ru(0001), with a quarter layer of O in hcp hollows (2×2)", "note": "3d5/2 of Sn in Sn(NMe2)4, bonded to 4 N, and to 2 Ru of the surface; counted from free Sn(NMe2)4's Sn bonded to 4 N; its sort is unchecked against measurements", "r²SCAN": -1.2, "RPBE": -1.26, "PBEsol": -1.03}, {"member": "Ir(111), with a quarter layer of O in fcc hollows (2×2)", "note": "3d5/2 of Sn in Sn(NMe2)4, bonded to 4 N, and to O and Ir of the surface; counted from free Sn(NMe2)4's Sn bonded to 4 N; its own record has a doubt; its sort is unchecked against measurements", "r²SCAN": -0.44, "RPBE": -0.57, "PBEsol": -0.37}], "agreement": {"margin": 0.1, "all methods": {"on_each_member's_sign": {"agree": 3, "disagree": 0}, "on_each_pair's_order": {"agree": 3, "disagree": 0}}, "RPBE against r²SCAN": {"on_each_member's_sign": {"agree": 3, "disagree": 0}, "on_each_pair's_order": {"agree": 3, "disagree": 0}, "mean_difference": -0.123, "mean_absolute_difference_as_percent_of_the_mean_size": 20.2, "mean_absolute_difference_in_changes_between_members_as_percent_of_their_mean_size": 11.9}, "PBEsol against r²SCAN": {"on_each_member's_sign": {"agree": 3, "disagree": 0}, "on_each_pair's_order": {"agree": 3, "disagree": 0}, "mean_difference": 0.0667, "mean_absolute_difference_as_percent_of_the_mean_size": 15.3, "mean_absolute_difference_in_changes_between_members_as_percent_of_their_mean_size": 20.8}}}, {"quantity": "N 1s binding energy from the Fermi level, in eV", "methods_and_checks": ["Plane-wave PAW DFT in VASP 6.6.1, as the difference of total energies with and without a core hole, corrected on a surface for the hole's periodic images. Each functional takes the same structure, which r²SCAN+rVV10 in our DFT code relaxed, mostly from a learned potential's proposal. Each element's binding energies are tied to one measured line, so the functionals' agreement on their size shows little, and it's their changes between members that test them. The runs have a frozen core, and on our test molecules r²SCAN's 2p shifts of Al, Si, P and S were on average 6 to 7% larger than all-electron PySCF's, by up to 0.6 eV, and some metals' were off by as large a share or more. A small shift whose initial- and final-state parts nearly cancel can be off by a larger one. A member with unlike atoms of an element gives the sort that its note names. Unless the quantity names an element, that atom can be of another element from one member to the next, as the one that binds comes first. Outside metals each face has its own zero, its vacuum level, so a change of binding energy between faces includes that of their potentials, and spectra wouldn't show it as it stands. Members can differ in their site and coverage, and their own records have the known errors."], "members": [{"member": "Mo(110), with half a layer of O in threefold hollows (2×1)", "note": "1s of N in Sn(NMe2)4, bonded to 2 C and Sn, and to Mo of the surface; its sort is unchecked against measurements", "r²SCAN": 398.41, "RPBE": 398.46, "PBEsol": 398.6}, {"member": "Ru(0001), with a quarter layer of O in hcp hollows (2×2)", "note": "1s of N in Sn(NMe2)4, bonded to 2 C and Sn, and to Ru of the surface; its sort is unchecked against measurements", "r²SCAN": 397.3, "RPBE": 397.41, "PBEsol": 397.59}, {"member": "Ir(111), with a quarter layer of O in fcc hollows (2×2)", "note": "1s of N in Sn(NMe2)4, bonded to 2 C and Sn, and to Ir of the surface; its own record has a doubt; its sort is unchecked against measurements", "r²SCAN": 397.54, "RPBE": 397.65, "PBEsol": 397.84}], "agreement": {"margin": 0.1, "all methods": {"on_each_member's_sign": {"agree": 3, "disagree": 0}, "on_each_pair's_order": {"agree": 3, "disagree": 0}}, "RPBE against r²SCAN": {"on_each_member's_sign": {"agree": 3, "disagree": 0}, "on_each_pair's_order": {"agree": 3, "disagree": 0}, "mean_difference": 0.09, "mean_absolute_difference_as_percent_of_the_mean_size": 0.0, "mean_absolute_difference_in_changes_between_members_as_percent_of_their_mean_size": 5.4}, "PBEsol against r²SCAN": {"on_each_member's_sign": {"agree": 3, "disagree": 0}, "on_each_pair's_order": {"agree": 3, "disagree": 0}, "mean_difference": 0.26, "mean_absolute_difference_as_percent_of_the_mean_size": 0.1, "mean_absolute_difference_in_changes_between_members_as_percent_of_their_mean_size": 9.9}}}, {"quantity": "shift from free Sn(NMe2)4's N bonded to 2 C and Sn, in eV", "methods_and_checks": ["Plane-wave PAW DFT in VASP 6.6.1, as the difference of total energies with and without a core hole, corrected on a surface for the hole's periodic images. Each functional takes the same structure, which r²SCAN+rVV10 in our DFT code relaxed, mostly from a learned potential's proposal. Each element's binding energies are tied to one measured line, so the functionals' agreement on their size shows little, and it's their changes between members that test them. The runs have a frozen core, and on our test molecules r²SCAN's 2p shifts of Al, Si, P and S were on average 6 to 7% larger than all-electron PySCF's, by up to 0.6 eV, and some metals' were off by as large a share or more. A small shift whose initial- and final-state parts nearly cancel can be off by a larger one. A member with unlike atoms of an element gives the sort that its note names. Unless the quantity names an element, that atom can be of another element from one member to the next, as the one that binds comes first. Outside metals each face has its own zero, its vacuum level, so a change of binding energy between faces includes that of their potentials, and spectra wouldn't show it as it stands. Members can differ in their site and coverage, and their own records have the known errors."], "members": [{"member": "Mo(110), with half a layer of O in threefold hollows (2×1)", "note": "1s of N in Sn(NMe2)4, bonded to 2 C and Sn, and to Mo of the surface; counted from free Sn(NMe2)4's N bonded to 2 C and Sn; its sort is unchecked against measurements", "r²SCAN": 0.12, "RPBE": 0.04, "PBEsol": 0.21}, {"member": "Ru(0001), with a quarter layer of O in hcp hollows (2×2)", "note": "1s of N in Sn(NMe2)4, bonded to 2 C and Sn, and to Ru of the surface; counted from free Sn(NMe2)4's N bonded to 2 C and Sn; its sort is unchecked against measurements", "r²SCAN": -0.87, "RPBE": -0.89, "PBEsol": -0.65}, {"member": "Ir(111), with a quarter layer of O in fcc hollows (2×2)", "note": "1s of N in Sn(NMe2)4, bonded to 2 C and Sn, and to Ir of the surface; counted from free Sn(NMe2)4's N bonded to 2 C and Sn; its own record has a doubt; its sort is unchecked against measurements", "r²SCAN": -0.13, "RPBE": -0.2, "PBEsol": 0.03}], "agreement": {"margin": 0.1, "all methods": {"on_each_member's_sign": {"agree": 1, "disagree": 0, "too_close_to_tell": 2}, "on_each_pair's_order": {"agree": 3, "disagree": 0}}, "RPBE against r²SCAN": {"on_each_member's_sign": {"agree": 2, "disagree": 0, "too_close_to_tell": 1}, "on_each_pair's_order": {"agree": 3, "disagree": 0}, "mean_difference": -0.0567, "mean_absolute_difference_as_percent_of_the_mean_size": 15.2, "mean_absolute_difference_in_changes_between_members_as_percent_of_their_mean_size": 6.1}, "PBEsol against r²SCAN": {"on_each_member's_sign": {"agree": 2, "disagree": 0, "too_close_to_tell": 1}, "on_each_pair's_order": {"agree": 3, "disagree": 0}, "mean_difference": 0.157, "mean_absolute_difference_as_percent_of_the_mean_size": 42.0, "mean_absolute_difference_in_changes_between_members_as_percent_of_their_mean_size": 13.1}}}, {"quantity": "C 1s binding energy from the Fermi level, in eV", "methods_and_checks": ["Plane-wave PAW DFT in VASP 6.6.1, as the difference of total energies with and without a core hole, corrected on a surface for the hole's periodic images. Each functional takes the same structure, which r²SCAN+rVV10 in our DFT code relaxed, mostly from a learned potential's proposal. Each element's binding energies are tied to one measured line, so the functionals' agreement on their size shows little, and it's their changes between members that test them. The runs have a frozen core, and on our test molecules r²SCAN's 2p shifts of Al, Si, P and S were on average 6 to 7% larger than all-electron PySCF's, by up to 0.6 eV, and some metals' were off by as large a share or more. A small shift whose initial- and final-state parts nearly cancel can be off by a larger one. A member with unlike atoms of an element gives the sort that its note names. Unless the quantity names an element, that atom can be of another element from one member to the next, as the one that binds comes first. Outside metals each face has its own zero, its vacuum level, so a change of binding energy between faces includes that of their potentials, and spectra wouldn't show it as it stands. Members can differ in their site and coverage, and their own records have the known errors."], "members": [{"member": "Mo(110), with half a layer of O in threefold hollows (2×1)", "note": "1s of C in Sn(NMe2)4, bonded to 3 H and N; its own record has a doubt; its sort is unchecked against measurements. With a hole in every cell the work function is under 2 eV, so the species probably draws too many electrons.", "r²SCAN": 285.81, "RPBE": 285.9, "PBEsol": 285.82}, {"member": "Ru(0001), with a quarter layer of O in hcp hollows (2×2)", "note": "1s of C in Sn(NMe2)4, bonded to 3 H and N; the mean of 7 at 284.38 and 1 at 284.67 in r²SCAN; its sort is unchecked against measurements", "r²SCAN": 284.42, "RPBE": 284.46, "PBEsol": 284.45}, {"member": "Ir(111), with a quarter layer of O in fcc hollows (2×2)", "note": "1s of C in Sn(NMe2)4, bonded to 3 H and N; its own record has a doubt; its sort is unchecked against measurements", "r²SCAN": 284.24, "RPBE": 284.32, "PBEsol": 284.32}], "agreement": {"margin": 0.1, "all methods": {"on_each_member's_sign": {"agree": 3, "disagree": 0}, "on_each_pair's_order": {"agree": 3, "disagree": 0}}, "RPBE against r²SCAN": {"on_each_member's_sign": {"agree": 3, "disagree": 0}, "on_each_pair's_order": {"agree": 3, "disagree": 0}, "mean_difference": 0.07, "mean_absolute_difference_as_percent_of_the_mean_size": 0.0, "mean_absolute_difference_in_changes_between_members_as_percent_of_their_mean_size": 3.2}, "PBEsol against r²SCAN": {"on_each_member's_sign": {"agree": 3, "disagree": 0}, "on_each_pair's_order": {"agree": 3, "disagree": 0}, "mean_difference": 0.04, "mean_absolute_difference_as_percent_of_the_mean_size": 0.0, "mean_absolute_difference_in_changes_between_members_as_percent_of_their_mean_size": 4.5}}}, {"quantity": "shift from free Sn(NMe2)4's C bonded to 3 H and N, in eV", "methods_and_checks": ["Plane-wave PAW DFT in VASP 6.6.1, as the difference of total energies with and without a core hole, corrected on a surface for the hole's periodic images. Each functional takes the same structure, which r²SCAN+rVV10 in our DFT code relaxed, mostly from a learned potential's proposal. Each element's binding energies are tied to one measured line, so the functionals' agreement on their size shows little, and it's their changes between members that test them. The runs have a frozen core, and on our test molecules r²SCAN's 2p shifts of Al, Si, P and S were on average 6 to 7% larger than all-electron PySCF's, by up to 0.6 eV, and some metals' were off by as large a share or more. A small shift whose initial- and final-state parts nearly cancel can be off by a larger one. A member with unlike atoms of an element gives the sort that its note names. Unless the quantity names an element, that atom can be of another element from one member to the next, as the one that binds comes first. Outside metals each face has its own zero, its vacuum level, so a change of binding energy between faces includes that of their potentials, and spectra wouldn't show it as it stands. Members can differ in their site and coverage, and their own records have the known errors."], "members": [{"member": "Mo(110), with half a layer of O in threefold hollows (2×1)", "note": "1s of C in Sn(NMe2)4, bonded to 3 H and N; counted from free Sn(NMe2)4's C bonded to 3 H and N; its own record has a doubt; its sort is unchecked against measurements. With a hole in every cell the work function is under 2 eV, so the species probably draws too many electrons.", "r²SCAN": -0.06, "RPBE": -0.09, "PBEsol": 0.03}, {"member": "Ru(0001), with a quarter layer of O in hcp hollows (2×2)", "note": "1s of C in Sn(NMe2)4, bonded to 3 H and N; the mean of 7 at -1.37 and 1 at -1.08 in r²SCAN; counted from free Sn(NMe2)4's C bonded to 3 H and N; its sort is unchecked against measurements", "r²SCAN": -1.34, "RPBE": -1.4, "PBEsol": -1.19}, {"member": "Ir(111), with a quarter layer of O in fcc hollows (2×2)", "note": "1s of C in Sn(NMe2)4, bonded to 3 H and N; counted from free Sn(NMe2)4's C bonded to 3 H and N; its own record has a doubt; its sort is unchecked against measurements", "r²SCAN": -1.01, "RPBE": -1.09, "PBEsol": -0.89}], "agreement": {"margin": 0.1, "all methods": {"on_each_member's_sign": {"agree": 2, "disagree": 0, "too_close_to_tell": 1}, "on_each_pair's_order": {"agree": 3, "disagree": 0}}, "RPBE against r²SCAN": {"on_each_member's_sign": {"agree": 2, "disagree": 0, "too_close_to_tell": 1}, "on_each_pair's_order": {"agree": 3, "disagree": 0}, "mean_difference": -0.0567, "mean_absolute_difference_as_percent_of_the_mean_size": 7.1, "mean_absolute_difference_in_changes_between_members_as_percent_of_their_mean_size": 3.9}, "PBEsol against r²SCAN": {"on_each_member's_sign": {"agree": 2, "disagree": 0, "too_close_to_tell": 1}, "on_each_pair's_order": {"agree": 3, "disagree": 0}, "mean_difference": 0.12, "mean_absolute_difference_as_percent_of_the_mean_size": 14.9, "mean_absolute_difference_in_changes_between_members_as_percent_of_their_mean_size": 4.7}}}, {"quantity": "shift from the substrate's own line, of a surface atom that the species has changed, in eV", "methods_and_checks": ["Plane-wave PAW DFT in VASP 6.6.1, as the difference of total energies with and without a core hole, corrected on a surface for the hole's periodic images. Each functional takes the same structure, which r²SCAN+rVV10 in our DFT code relaxed, mostly from a learned potential's proposal. Each element's binding energies are tied to one measured line, so the functionals' agreement on their size shows little, and it's their changes between members that test them. The runs have a frozen core, and on our test molecules r²SCAN's 2p shifts of Al, Si, P and S were on average 6 to 7% larger than all-electron PySCF's, by up to 0.6 eV, and some metals' were off by as large a share or more. A small shift whose initial- and final-state parts nearly cancel can be off by a larger one. A member with unlike atoms of an element gives the sort that its note names. Unless the quantity names an element, that atom can be of another element from one member to the next, as the one that binds comes first. Outside metals each face has its own zero, its vacuum level, so a change of binding energy between faces includes that of their potentials, and spectra wouldn't show it as it stands. Members can differ in their site and coverage, and their own records have the known errors."], "members": [{"member": "Mo(110), with half a layer of O in threefold hollows (2×1)", "note": "3d5/2 of surface Mo bonded to O and 10 Mo, and to N of the species; its sort is unchecked against measurements", "r²SCAN": 0.22, "RPBE": 0.17, "PBEsol": 0.17}, {"member": "Ru(0001), with a quarter layer of O in hcp hollows (2×2)", "note": "3d5/2 of surface Ru bonded to 9 Ru, and to N of the species; its sort is unchecked against measurements", "r²SCAN": -0.21, "RPBE": -0.2, "PBEsol": -0.17}, {"member": "Ir(111), with a quarter layer of O in fcc hollows (2×2)", "note": "4f7/2 of surface Ir bonded to 9 Ir, and to N of the species; its own record has a doubt; its sort is unchecked against measurements", "r²SCAN": -0.36, "RPBE": -0.35, "PBEsol": -0.34}], "agreement": {"margin": 0.1, "all methods": {"on_each_member's_sign": {"agree": 3, "disagree": 0}, "on_each_pair's_order": {"agree": 3, "disagree": 0}}, "RPBE against r²SCAN": {"on_each_member's_sign": {"agree": 3, "disagree": 0}, "on_each_pair's_order": {"agree": 3, "disagree": 0}, "mean_difference": -0.01, "mean_absolute_difference_as_percent_of_the_mean_size": 8.9, "mean_absolute_difference_in_changes_between_members_as_percent_of_their_mean_size": 10.3}, "PBEsol against r²SCAN": {"on_each_member's_sign": {"agree": 3, "disagree": 0}, "on_each_pair's_order": {"agree": 3, "disagree": 0}, "mean_difference": 0.00333, "mean_absolute_difference_as_percent_of_the_mean_size": 13.9, "mean_absolute_difference_in_changes_between_members_as_percent_of_their_mean_size": 15.5}}}]}